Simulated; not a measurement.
{"formula": "Sr4P2O", "space_group": "Cmce", "property": "spin–orbit splittings at the band edges", "method": {"name": "r²SCAN with spin–orbit coupling", "program": "dft", "known_error": "In our tests on 11 semiconductors with no atom heavier than tellurium, r²SCAN's split-off energies were typically 5% under the measured ones (in Carrier and Wei, arXiv:cond-mat/0403409), while its gaps are usually too narrow, and its spin splittings have had only one test against measurement (Sakano et al., arXiv:1205.3005)."}, "notes": ["The bands, and so the gap, were made self-consistent with spin–orbit coupling, with no atom moved.", "The crystal has an inversion, which with time reversal keeps every level twofold, so no band's spins are split.", "Coordinates of k are in the reciprocal axes of the conventional cell.", "The remaining notes are on the crystal's structure and ground state.", "The gap in r²SCAN+rVV10 is typically 20 to 30% too narrow, by our tests."], "values": {"r²SCAN_gap_without_the_coupling_eV": 1.65, "r²SCAN_gap_with_the_coupling_eV": 1.63, "valence_top_at": "Γ", "conduction_bottom_at": "zone-boundary point k = (0, 1, 0)", "valence_split_off_energy_eV": 0.056, "valence_spin_splitting_meV": 0, "valence_spin_splitting_coefficient_α_eV_Å": 0, "conduction_spin_splitting_meV": 0, "conduction_spin_splitting_coefficient_α_eV_Å": 0}, "structure": {"cell": {"a": 6.746, "b": 15.853, "c": 6.839}, "sites": [["Sr", "8e", 0.25, 0.0085, 0.25], ["Sr", "8f", 0, 0.1749, 0.9674], ["P", "8f", 0, 0.1351, 0.5099], ["O", "4a", 0, 0, 0]], "relaxed_in": "r²SCAN+rVV10", "starting_structure": "a calculated one from the Alexandria database"}, "ground_state": {"method": "r²SCAN+rVV10", "program": "dft", "energy_above_hull_meV_per_atom": 0, "magnetic_order": "none"}, "notes_on_the_results": {"notes": ["Without the coupling, the valence edge at Γ has three levels within 34 meV. With it, the second pair of levels there lies 31 meV lower than the first, and the third 77 meV lower. That fits one threefold level which the crystal field has split, with a split-off energy of 56 meV, though the levels' orbitals weren't examined.", "Without the coupling, the conduction edge isn't a threefold level that lies clear of the other bands, so it gets no split-off energy."]}, "run_times": {"this_property": ["r²SCAN single point, 2 runs (14 atoms): 15 s (36 k-points) and 17 s (120 k-points) on 4 vCPUs (AMD EPYC).", "r²SCAN single point with band energies (14 atoms, 36 k-points, bands at 51 k-points): 10 s on 16 vCPUs (AMD EPYC).", "r²SCAN single point with band energies (14 atoms, 36 k-points, bands at 8 k-points): 14 s on 4 vCPUs (AMD EPYC).", "r²SCAN+SOC single point with band energies (14 atoms, 36 k-points, with a search for the band edges over many further k-points): 18 s on 16 vCPUs (AMD EPYC).", "Together these used 11 vCPU-minutes."]}}